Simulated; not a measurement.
{"formula": "PdGa", "space_group": "P2_13", "property": "relaxed structure and ground state", "method": {"name": "vdW-DF3-opt2", "program": "VASP 6.6.1", "in_general": "The crystal is relaxed with density functional theory in VASP, a plane-wave PAW code, using vdW-DF3-opt2, a nonlocal van der Waals functional, with spin. DFT starts from a learned potential's guess (PET-MAD or PET-OMat) where that lies near the starting structure, and from the starting structure too where the guess goes far. A few collinear magnetic orders are tried wherever a moment survives, and the relaxation keeps the starting symmetry unless such an order lowers it. All this is at 0 K, for perfectly ordered crystals, without zero-point energy, spin–orbit coupling or a Hubbard U. VASP gives the energies, forces and stresses, and our own optimiser moves the atoms and the cell, with the stress corrected for the finite cutoff."}, "values": {"volume_Å3_per_atom": 14.94, "density_g_per_cm3": 9.79, "formation_energy_eV_per_atom": -0.639, "band_gap_eV": 0.0, "magnetic_order": "none"}, "structure": {"cell": {"a": 4.926}, "sites": [["Pd", "4a", 0.3579, 0.3579, 0.3579], ["Ga", "4a", 0.6571, 0.6571, 0.6571]], "relaxed_in": "vdW-DF3-opt2", "starting_structure": "a measured one from the Crystallography Open Database", "before_relaxation": {"space_group": "P2_13", "cell": {"a": 4.897}, "sites": [["Pd", "4a", 0.3576, 0.3576, 0.3576], ["Ga", "4a", 0.657, 0.657, 0.657]]}}, "measured": ["Measured at 295 K: a = 4.897 Å (Armbrüster et al., Zeitschrift für Kristallographie - New Crystal Structures 225, 617, 2010; COD 8103055). The relaxed volume is 1.8% larger. In the measured cell, the relaxed fractional coordinates put every atom within 0.01 Å of its measured place."], "notes_on_the_results": {"notes": ["Relaxed PdGa: space group P2_13, 8 atoms in the primitive cell, 14.94 Å³ per atom, 9.79 g/cm³", "Neighbours: Pd has 7 Ga (1 at 2.55, 3 at 2.59 and 3 at 2.72 Å) and 6 Pd at 3.03 Å. Ga has 7 Pd (1 at 2.55, 3 at 2.59 and 3 at 2.72 Å) and 6 Ga at 3.05 Å.", "Formation energy: −0.639 eV per atom, from fcc Pd (space group Fm-3m, ferromagnetic in vdW-DF3-opt2, unlike the real metal) and α-Ga (space group Cmce).", "Magnetism: no moments. No lower state came from starting with parallel spins.", "Band gap (vdW-DF3-opt2): none, so it is a metal. Its electrons could fill whole bands, but these overlap the next by at least 1.52 eV. The density of states at the Fermi level, averaged over about 0.1 eV, is 0.27 per eV per atom."]}, "run_times": {"this_calculation": ["VASP, vdW-DF3-opt2 single point, 4 runs (8 atoms): from 26 s (250 k-points, light settings) to 54 s (250 k-points, spin-polarised, light settings) on 16 vCPUs, summing to 3.0 min.", "The learned potential PET-OMat, finite-difference Hessian to precondition DFT's relaxation (8 atoms): 9 s on 4 vCPUs (AMD EPYC).", "VASP, vdW-DF3-opt2 relaxation (8 atoms, 250 k-points, 3 steps): 99 s on 16 vCPUs (AMD EPYC).", "VASP, vdW-DF3-opt2 single point with band energies (8 atoms, 432 k-points, bands at 69 k-points): 71 s on 16 vCPUs (Intel Xeon).", "Together these used 94 vCPU-minutes."]}}